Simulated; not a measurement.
{"formula": "Sr2YMn2GaO7", "space_group": "Ima2", "property": "magnetic ordering temperature, exchange couplings and magnons", "method": {"name": "r²SCAN linear response, with a classical Monte Carlo", "program": "The DFT code and UppASD 6.0.2", "known_error": "On insulators it came within a fifth of the measured ordering temperature for 10 of 16 in our first test, but within a quarter for only 3 of 11 in a second, where it gave 0.5 to 5 times the measured one."}, "notes": ["The spins are turned slightly, with all the electrons free to relax, and the energy is mapped on E = −Σ J e·e over pairs of unit vectors, so a positive J favours parallel spins.", "The magnons are from linear spin-wave theory without anisotropy.", "The response is on a k-mesh of 36 points, with 532 empty bands and a smearing of 0.05 eV.", "The response leaves out the U with which the crystal was relaxed.", "The Curie–Weiss temperature is much rougher than an ordering temperature, and can have the wrong sign where couplings compete.", "A coupling's neighbours are the number of such pairs that an atom of its first site has, on average.", "With the same couplings, quantum spins S would have mean-field and Curie–Weiss temperatures (S + 1)/S times as large as these classical ones.", "For Cr, Mn, Fe and Ni, r²SCAN's couplings are about 1.1 to 1.7 times too strong (judging by Alaei et al., arXiv:2504.15764). Classical spins order too low, which partly hides that in the temperature.", "The remaining notes are on the crystal's structure and ground state.", "In our tests on oxides of divalent Mn or Ni, the gap in r²SCAN with a U was mostly too narrow, by up to 1.8 eV.", "r²SCAN+U can choose the wrong magnetic order, or give one to a crystal that really has none."], "structure": {"cell": {"a": 22.197, "b": 5.823, "c": 5.645}, "sites": [["Sr", "8c", 0.1531, 0.0283, 0], ["Y", "4a", 0, 0, 0.0041], ["Mn", "8c", 0.0808, 0.5039, 0.01], ["Ga", "4b", 0.25, 0.5764, 0.9761], ["O", "4b", 0.25, 0.6449, 0.6474], ["O", "8c", 0.0638, 0.2083, 0.2234], ["O", "8c", 0.0701, 0.7014, 0.3095], ["O", "8c", 0.1774, 0.0578, 0.5368]], "relaxed_in": "r²SCAN+U (U = 1.7 eV on Mn)", "starting_structure": "a calculated one from the Materials Project"}, "values": {"neel_temperature_K": 217, "mean_field_temperature_K": 392, "curie_weiss_temperature_K": -494, "model_keeps_the_order": true, "magnon_bandwidth_meV": 40, "fastest_magnon_speed_km_per_s": 15, "slowest_magnon_speed_km_per_s": 8.5, "mean_spins_with_what_they_induce_μB": {"Mn": 4.86}, "chief_couplings": [{"pair": "Mn–Mn", "distance_Å": 3.59, "neighbours": 1, "spins": "opposed", "J_meV": -37.9}, {"pair": "Mn–Mn", "distance_Å": 4.02, "neighbours": 2, "spins": "opposed", "J_meV": -20.7}, {"pair": "Mn–Mn", "distance_Å": 4.09, "neighbours": 2, "spins": "opposed", "J_meV": -16.5}, {"pair": "Mn–Mn", "distance_Å": 5.41, "neighbours": 4, "spins": "parallel", "J_meV": -2.7}, {"pair": "Mn–Mn", "distance_Å": 5.82, "neighbours": 2, "spins": "parallel", "J_meV": -0.8}, {"pair": "Mn–Mn", "distance_Å": 7.51, "neighbours": 1, "spins": "opposed", "J_meV": -1.6}]}, "ground_state": {"method": "r²SCAN+U", "program": "dft", "energy_above_hull_meV_per_atom": 43, "magnetic_order": "antiferromagnetic"}, "notes_on_the_results": {"notes": ["In this calculation it is an insulator.", "All of one atom's couplings add up to: Mn +101 meV. In such a sum each counts as positive where it favours this order. The model fades them out between 7 and 14 Å, and each sum is of the faded ones, though the chief couplings are given whole. In the model, parallel spins lie 114 meV per spin above this order, with the structure held.", "In the model this order is stable against every small turn, so no spiral, canting or other order lies lower."]}, "run_times": {"this_property": ["r²SCAN single point (52 atoms, 24 k-points, spin-polarised, light settings): 34 s on 16 vCPUs (AMD EPYC).", "r²SCAN single point with exchange couplings (52 atoms, 36 k-points, spin-polarised): 67 min on 32 vCPUs (Intel Xeon).", "UppASD, classical Heisenberg Monte Carlo temperature scan with the model's ground state and spin waves (8 spins and 496 couplings per cell, supercells of some thousands of spins): 43 s on 16 vCPUs (AMD EPYC).", "Together these used 36 vCPU-hours."]}}